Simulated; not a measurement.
{"formula": "Ti2Ru3As2", "space_group": "R3m", "property": "self-trapping of a carrier as a small polaron", "of": {"carrier": "electron"}, "method": {"name": "r²SCAN supercell at one k-point, searched from several distortions in PBEsol, with the carrier's self-interaction avoided by taking its energy from an orbital of the distorted, neutral cell and its forces from a run with a twentieth of it", "program": "VASP 6.6.1, with our DFT code for the permittivities", "known_error": "In 34 cases in oxides and halides, of which only three were free holes, it agreed with measurement on whether a carrier traps itself."}, "notes": ["A starting distortion around a single atom was calculated for Ti and Ru, and for no other element.", "Only a few of the crystal's bonds and sites were distorted, so a trap elsewhere isn't ruled out."], "structure": {"cell": {"a": 4.211, "c": 20.565}, "sites": [["Ti", "3a", 0, 0, 0], ["Ti", "3a", 0, 0, 0.4889], ["Ru", "3a", 0, 0, 0.1227], ["Ru", "3a", 0, 0, 0.6173], ["Ru", "3a", 0, 0, 0.8719], ["As", "3a", 0, 0, 0.2523], ["As", "3a", 0, 0, 0.7403]], "relaxed_in": "r²SCAN", "starting_structure": "a calculated one from the Open Quantum Materials Database"}, "values": {"trapping_energy_eV": 0.0}, "ground_state": {"method": "r²SCAN", "program": "our DFT code", "energy_above_hull_meV_per_atom": 29, "magnetic_order": "none"}, "notes_on_the_results": {"notes": ["The supercell has 77 atoms, and its images lie 11.1 Å apart. In that cell, at one mean-value k-point, away from Γ, VASP relaxed four starting distortions with PBEsol, in which none bound the electron, and then the likeliest of them with r²SCAN. In r²SCAN, at that k-point, the undistorted cell's lowest empty orbital is 44% on Ru, 34% on Ti and 23% on As, counting only what lies within spheres about the atoms, which would miss much of it if it is s-like.", "No self-trapped electron was found. From the likeliest starting structure it spread too far to count as localised in both functionals, even when the forces that it exerts on the atoms were artificially increased. So the trapping energy is given as 0. A large polaron, wider than the cell, isn't ruled out.", "The remaining notes are on the crystal's structure and ground state.", "At its size, the gap in r²SCAN is typically 20 to 40% too narrow, by our tests, and can be under half the real one."]}, "run_times": {"this_property": ["Our DFT code, r²SCAN single point (7 atoms, 108 k-points): 7 s on 4 vCPUs (Intel Xeon).", "Our DFT code, r²SCAN DFPT Γ-point phonons, permittivity and Born charges with their ground state (7 atoms, 392 k-points, further k-points of its own for the field's response): 32 s on 16 vCPUs (AMD EPYC)."]}}